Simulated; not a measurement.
{"formula": "YInGa2S6", "space_group": "C2/c", "property": "elastic stiffness", "method": {"name": "r²SCAN, from the stresses under strains of about 1% with the atoms relaxed, at 0 K", "program": "dft", "known_error": "In our tests of r²SCAN on semiconductors and insulators without moments, the bulk modulus was typically 6% from the measured one (167 crystals), and the shear modulus 4%, mostly too high (57)."}, "notes": ["The constants are the independent ones, in Voigt's notation, with x along a and y in the plane of a and b.", "The first three moduli are a polycrystal's, as Hill's means of Reuss's and Voigt's bounds, and they give the sound speeds and the Debye temperature. The hydrostatic bulk modulus is a single crystal's, in the limit of zero pressure. The minimum conductivity is Cahill's estimate of what vibrations alone would carry in the same solid fully disordered, at high temperature, and isn't the crystal's.", "An elastically stable crystal can still have unstable vibrations.", "The remaining notes are on the crystal's structure and ground state.", "The gap in r²SCAN is typically 20 to 30% too narrow, by our tests."], "structure": {"cell": {"a": 12.234, "b": 11.621, "c": 6.551, "beta": 101.7}, "sites": [["Y", "4e", 0, 0.0978, 0.25], ["In", "4e", 0, 0.7166, 0.25], ["Ga", "8f", 0.1886, 0.4145, 0.2881], ["S", "8f", 0.1185, 0.0926, 0.6478], ["S", "8f", 0.1269, 0.2552, 0.1042], ["S", "8f", 0.1387, 0.4206, 0.608]], "relaxed_in": "r²SCAN", "starting_structure": "a calculated one from the Alexandria database"}, "values": {"bulk_modulus_GPa": 67.8, "shear_modulus_GPa": 28.0, "young_modulus_GPa": 73.9, "poisson_ratio": 0.32, "elastically_stable": true, "elastic_constants_GPa": {"C11": 101, "C12": 47.6, "C13": 48.6, "C22": 94.3, "C23": 55.1, "C33": 115, "C44": 37.3, "C55": 32.0, "C66": 22.6, "C15": 1.8, "C25": 4.9, "C35": -6.2, "C46": 5.0}, "density_g_per_cm3": 3.9, "hydrostatic_bulk_modulus_GPa": 67.5, "bulk_modulus_bounds_GPa": [67.5, 68.1], "shear_modulus_bounds_GPa": [27.1, 29.0], "universal_anisotropy_index": 0.35, "bulk_over_shear_modulus": 2.42, "young_moduli_along_x_y_z_GPa": [72.1, 59.2, 74.2], "linear_compressibilities_along_x_y_z_per_TPa": [5.41, 5.78, 3.63], "longitudinal_sound_speed_km_per_s": 5.19, "transverse_sound_speed_km_per_s": 2.68, "mean_sound_speed_km_per_s": 3.0, "debye_temperature_K": 315, "minimum_lattice_thermal_conductivity_W_per_m_K": 0.73}, "ground_state": {"method": "r²SCAN", "program": "dft", "energy_above_hull_meV_per_atom": 51, "magnetic_order": "none"}, "run_times": {"this_property": ["r²SCAN relaxation in a fixed cell for the elastic constants, 9 runs (20 atoms, 48 k-points): from 14 s (5 steps) to 35 s (6 steps) on 16 vCPUs, summing to 3.4 min."]}}